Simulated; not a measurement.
{"formula": "Zn2HfF8", "space_group": "C2/m", "property": "orbital make-up of the electronic states", "method": {"name": "r²SCAN, with Löwdin's projections of the states", "program": "our DFT code", "known_error": "In our tests on 61 crystals, our DFT code and VASP agreed within 0.05 eV on a centre and 1 point on a share nine times in ten, but another choice of orbitals often changes a share by 10 to 60% of itself, and typically moves a centre by 0.1 eV, or by 0.3 for an early metal's d and 0.7 for a metal's p."}, "notes": ["Our DFT code projects the states on free atoms' orbitals, made orthogonal by Löwdin's method, and our own script averages over energy, so counts and shares are approximate.", "A shell's centre is the mean energy of the middle 80% of its filled states, over all its element's atoms, and its marks are the means around their 10% and 90% points. Its count includes its share of the bonds, so a formally empty shell has one too.", "What a shell has below the lowest energy that is counted, as in the 2s bands of N, O and F, is left out, so its count can be short.", "In our tests against measurement (in arXiv:1505.05245 and arXiv:2007.11150), r²SCAN put the d states of Zn and Cd 1.6 to 3.2 eV too high.", "Energies are from the valence-band top, and states are counted down to −12 eV, or −17 for Zn 3d. A shell may have gaps between its marks, so its centre is a mean and needn't be a level. Weight in a distant band can pull a mark far out, and the centre too.", "The shares of the highest filled and the lowest empty state are means over any states that are degenerate with them. Those within 0.3 eV can differ, since a flatter band nearby can outweigh that state.", "These states are calculated without spin–orbit coupling, which would split Hf 5d.", "The remaining notes are on the crystal's structure and ground state.", "The gap of a halide in r²SCAN is typically 25 to 35% too narrow, by our tests."], "caution": "Some of these results are doubtful; see the notes after them.", "structure": {"cell": {"a": 9.334, "b": 6.955, "c": 4.278, "beta": 93.53}, "sites": [["Zn", "4i", 0.3811, 0, 0.7242], ["Hf", "2a", 0, 0, 0], ["F", "4i", 0.1724, 0, 0.7438], ["F", "4i", 0.4036, 0, 0.2423], ["F", "8j", 0.1007, 0.2097, 0.248]], "relaxed_in": "r²SCAN", "starting_structure": "a calculated one from the Alexandria database"}, "values": {"filled_shells": {"Zn 3d": {"electrons_per_atom": 10.0, "centre_eV": -2.73, "lower_mark_eV": -4.4, "upper_mark_eV": -0.7}, "Hf 5d": {"electrons_per_atom": 1.4, "centre_eV": -3.66, "lower_mark_eV": -5.1, "upper_mark_eV": -1.9}, "F 2p": {"electrons_per_atom": 5.7, "centre_eV": -2.52, "lower_mark_eV": -4.6, "upper_mark_eV": -0.8}}, "shares_within_0.3_eV_of_the_valence_band_top_percent": {"F 2p": 62, "Zn 3d": 37, "the rest": 1}, "shares_within_0.3_eV_of_the_conduction_band_bottom_percent": {"Hf 5d": 17, "F 2p": 5, "the rest": 77}, "shares_of_the_highest_filled_state_percent": {"F 2p": 64, "Zn 3d": 36, "the rest": 1}, "shares_of_the_lowest_empty_state_percent": {"Hf 5d": 14, "F 2p": 4, "the rest": 82}}, "ground_state": {"method": "r²SCAN", "program": "our DFT code", "energy_above_hull_meV_per_atom": 68, "magnetic_order": "none"}, "notes_on_the_results": {"notes": ["The rest of the states lies in shells that aren't named, such as most elements' outer s, or in no orbital, as between the atoms. At the conduction-band bottom it is so large that the named shells are a poor description. Most metals' empty p shells aren't projected on, so their neighbours' counts and shares take in part of that weight."]}, "run_times": {"this_property": ["Our DFT code, r²SCAN single point with density of states (11 atoms, 150 k-points, 1,300-point k-mesh for the density of states): 18 s on 16 vCPUs (AMD EPYC)."]}}